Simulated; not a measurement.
{"formula": "K6CdTe4", "space_group": "P6_3mc", "property": "spontaneous polarisation and its reversal", "method": {"name": "r²SCAN+rVV10, by the Berry phase along a path from a relaxed non-polar structure, at 0 K", "program": "The DFT code, with our own scripts for that structure, the path, the branch and the barrier", "known_error": "In our tests on 22 ferroelectric phases, the polarisation at 0 K was typically 28% from the one measured at finite temperature and usually too high, by half or more in all five with barriers under 5 meV per atom. At worst it was 6.6 times the measured one in SrBi₂Ta₂O₉ and 3.5 times in Sn₂P₂S₆, or 1.9 and 2.3 times other published values, which we took up only after seeing those misses. No measurement tests the barrier or the field."}, "notes": ["The polarisation is the change from the reference, a non-polar structure halfway to the reversed crystal, on the one branch that the Berry phase follows over 7 points of a path from there to the crystal, which are interpolated and not relaxed. It is the charge that this route carries, and one that moves other atoms, or turns whole molecules, can give another size or the opposite sign.", "The reference was relaxed with its symmetry held, and is given with its own axes, origin and order of sites.", "The shifts of the crystal's sites run from the reference to the crystal, and are measured from the mean of the Te atoms.", "The reference is the top of the path. Another route could be easier.", "Of three far references that were found, DFT was given only the one that a learned potential, PET-OMat, chose after relaxing each itself. No value here is the potential's.", "References were sought only in the crystal's primitive cell. An antipolar order that needs a larger cell wasn't tried, and could lie far lower, even below the crystal.", "The values leave out spin–orbit coupling.", "The remaining notes are on the crystal's structure and ground state.", "The gap in r²SCAN+rVV10 is typically 20 to 30% too narrow, by our tests.", "With spin–orbit coupling a gap in r²SCAN+rVV10 is usually too narrow, so it needn't be nearer the real one than the gap without."], "caution": "Some of these results are doubtful; see the notes after them.", "values": {"spontaneous_polarisation_μC_per_cm2": 0.4, "switching_barrier_upper_bound_meV_per_atom": 30.1, "polar_well_depth_upper_bound_meV_per_atom": 30.1, "ideal_switching_field_upper_bound_MV_per_cm": null, "its_components_along_the_axes_μC_per_cm2": {"c": -0.4}, "quanta_between_branches_μC_per_cm2": {"c": 15.1}, "shifts_along_the_polarisation_Å": {"K1": 0.58, "K2": 0.09, "Cd": -0.94, "Te1": 0.27, "Te2": -0.09}, "reference_band_gap_eV": 1.26, "reference_energy_above_the_crystal_meV_per_atom": 30.1, "reference_structure": {"space_group": "P6_3/mmc", "cell": {"a": 11.292, "c": 7.463}, "sites": [["K", "6g", 0.5, 0, 0], ["K", "6h", 0.845, 0.69, 0.25], ["Cd", "2c", "1/3", "2/3", 0.25], ["Te", "2d", "1/3", "2/3", 0.75], ["Te", "6h", 0.1892, 0.3784, 0.25]]}}, "structure": {"cell": {"a": 11.068, "c": 8.156}, "sites": [["K", "6c", 0.1499, 0.8501, 0], ["K", "6c", 0.4788, 0.5212, 0.3098], ["Cd", "2b", "1/3", "2/3", 0.6856], ["Te", "2b", "1/3", "2/3", 0.0381], ["Te", "6c", 0.1906, 0.8094, 0.5815]], "relaxed_in": "r²SCAN+rVV10", "starting_structure": "a calculated one from the Materials Project"}, "ground_state": {"method": "r²SCAN+rVV10", "program": "dft", "energy_above_hull_meV_per_atom": 0, "magnetic_order": "none"}, "notes_on_the_results": {"notes": ["No switching field is given, since the polarisation is under 1 μC/cm².", "The path has a gap at every point that was calculated.", "The search went on to far references, which take a large shear, or a shift of over 1.2 Å for some atom or 0.56 Å as a root mean square. Their paths' values are printed only for comparison, since a real crystal may well not switch by so long a route.", "A far one, in space group Cmce, lies 129 meV per atom above the crystal. Its unrelaxed path's barrier is 147 meV per atom, and it carries 23.1 μC/cm².", "The remaining notes are on the crystal's structure and ground state.", "The ground state's band edges weren't searched for again with spin–orbit coupling, so its gap with that may be too wide."]}, "run_times": {"this_property": ["r²SCAN+rVV10 relaxation, 6 runs (22 atoms): from 8 s (12 k-points, 2 steps) to 30 s (12 k-points, 12 steps) on 16 vCPUs, summing to 1.8 min.", "r²SCAN+rVV10 single point with band energies, 2 runs (22 atoms, 12 k-points): 12 s (bands at 24 k-points) and 23 s (bands at 38 k-points) on 16 vCPUs.", "r²SCAN+rVV10 single point with band energies, 2 runs (22 atoms, 12 k-points): 40 s (bands at 3 k-points) and 61 s (bands at 4 k-points) on 4 vCPUs (Intel Xeon).", "r²SCAN+rVV10 single point with Berry-phase polarisation, 7 runs (22 atoms, 36 k-points): 52 to 89 s each on 4 vCPUs (Intel Xeon), summing to 7.8 min.", "r²SCAN+rVV10 single point with Berry-phase polarisation, 10 runs (22 atoms, 36 k-points): 13 to 27 s each on 16 vCPUs, summing to 2.8 min.", "The learned potential PET-OMat, screening of polarisation-switching paths (22 atoms, 3 paths): 17 s on 4 vCPUs (Intel Xeon).", "Together these used 2.0 vCPU-hours."]}}